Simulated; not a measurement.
{"formula": "YAuZnGa2", "space_group": "I-4m2", "property": "optical response and colour of a metal", "method": {"name": "r²SCAN", "program": "dft", "known_error": "In our tests on 21 metals, its reflectance near 633 nm missed the measured one by 4 percentage points in the median, but by 19 to 28 in copper, TiN and AuAl₂, and in an earlier test by 38 in VN."}, "notes": ["The spectrum is that of independent particles, without local fields or spin–orbit coupling. The free electrons' damping isn't calculated, but taken as 0.1 eV. The transitions between bands are smeared by 0.1 eV, and their lifetimes, which would smooth peaks and dips, are left out.", "A reflectance is a flat surface's at normal incidence, and the colour is that of its mirror reflection in daylight. They and ε are means over polarisations. The film is free-standing and has that mean ε, and the sunlight is AM1.5G. The sphere is far smaller than the wavelength, and a value for a range is a mean over photon energy. The dip is the lowest clear local minimum from 390 to 750 nm, and its place is only rough.", "r²SCAN puts the filled d bands of Au too high, so any transitions from them begin too low, in a true metal by some tenths of an eV.", "The lowest plasmon is taken as the first energy at which ε₁ rises through zero with an ε₂ under 2, or under 5 if that zero is sharp. The strongest peak of energy loss can lie far higher. Over 8 eV ε₁ often grazes zero, so the plasmon can be many eV wide, and another zero could have counted. Its energy hasn't been tested against measurement."], "values": {"unscreened_plasma_energy_of_free_electrons_eV": 5.98, "least_unscreened_plasma_energy_over_polarisations_eV": 5.53, "polarisation_of_plasmon_and_onset": "along c", "lowest_plasmon_eV": 13.47, "interband_onset_eV": null, "reflectance_percent": {"450 nm": 47, "550 nm": 46, "633 nm": 50, "650 nm": 50}, "permittivity_at_633_nm": {"ε1": -0.64, "ε2": 15}, "dip_in_reflectance": {"wavelength_nm": 530, "reflectance_percent": 45}, "interband_ε2": {"0.5 eV": 20, "0.75 eV": 23, "1 eV": 26, "1.25 eV": 21, "1.5 eV": 14, "2 eV": 15, "3 eV": 15, "5 eV": 8.1}, "plasmonic_quality_−ε1/ε2_at_633_nm": 0.04, "colour_CIELAB": {"L*": 74, "a*": 4, "b*": 0, "C*": 4}, "sunlight_absorbed_by_an_opaque_piece_percent": 40, "daylight_through_a_10_nm_film_percent": 31, "width_of_hyperbolic_range_eV": 0.0, "absorption_of_a_small_sphere_in_water_um2_per_um3": {"400 to 700 nm": 16, "700 to 1350 nm": 6.8}, "mean_interband_ε2_from_800_to_2500_nm": 21}, "structure": {"cell": {"a": 4.182, "c": 10.672}, "sites": [["Y", "2a", 0, 0, 0], ["Au", "2c", 0, 0.5, 0.25], ["Zn", "2d", 0, 0.5, 0.75], ["Ga", "4e", 0, 0, 0.3877]], "relaxed_in": "r²SCAN", "starting_structure": "a calculated one from the Alexandria database"}, "ground_state": {"method": "r²SCAN", "program": "dft", "energy_above_hull_meV_per_atom": 5, "magnetic_order": "none"}, "notes_on_the_results": {"notes": ["The free electrons' plasma energy is 5.98 eV (5.5 across c and 6.8 along c). The plasmon is given for light polarised along c, where the crystal conducts best. That polarisation's ε₁ first rises through zero at 2.43 eV, but with an ε₂ of 13 that is too damped to count as a plasmon. The lowest zero that is sharp, or has little loss, is the plasmon at 13.47 eV.", "Up to 8 eV, the mean ε₂ of the transitions between bands has a local peak of 27 at 1.0 eV. For light polarised along c, the ε₂ of the transitions between bands is already over 1 at 0.3 eV, the lowest energy that is looked at, so no onset is given. A clear window, in which it stays under 1 just above the plasmon, is looked for only where the plasmon lies under 5 eV.", "The absorption of a small sphere of it in water has no strong, clear peak between 0.5 and 5 eV, but rises to 64 μm² per μm³ by 5 eV. The sphere's plasmon needs ε₁ near −3.5 and a small ε₂.", "From 2.63 eV to 3.23 eV, ε₁ is negative for one polarisation and positive for another, and that is the widest of several such stretches. But to count as hyperbolic it has to be larger in size than ε₂ in both, and no such range is 0.05 eV wide. Within that stretch it comes nearest at 2.84 eV, where ε is 2.7 + 15i across c and −0.85 + 13i along c."]}, "run_times": {"this_property": ["r²SCAN single point with independent-particle optics (5 atoms, 800 k-points, 400-point k-mesh for the optics, 68 bands, k·p interpolation between the k-points): 46 s on 4 vCPUs (AMD EPYC)."]}}